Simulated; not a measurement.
{"formula": "K2PbSeS", "space_group": "P2_1/m", "property": "refractive index and optical absorption", "method": {"name": "r²SCAN+rVV10 by independent particles, moved to HSE06's gap, without excitons, local fields, phonons or spin–orbit coupling", "program": "dft", "known_error": "In our tests on 54 crystals with direct gaps over 1.2 eV, it missed the refractive index measured below the gap by 3% on average, while Abbe numbers were about a quarter too high, and absorption near the edge was often only half the measured."}, "notes": ["If p, d or f levels of Pb form a band edge, spin–orbit coupling mixes them, which can brighten a weak or forbidden transition, though not one that parity forbids, and can shrink the spread between polarisations.", "The onsets share the error of HSE06's gap. In our tests on 150 semiconductors to which it gave 1 to 4 eV, HSE06 missed the measured gap by 0.3 eV on average, and was up to about 1 eV too narrow in ionic ones.", "The remaining notes are on the crystal's structure and ground state.", "With spin–orbit coupling a gap in r²SCAN+rVV10 is usually too narrow, so it needn't be nearer the real one than the gap without."], "caution": "Some of these results are doubtful; see the notes after them.", "structure": {"cell": {"a": 8.98, "b": 4.32, "c": 9.358, "beta": 102.68}, "sites": [["K", "2e", 0.1364, 0.25, 0.3932], ["K", "2e", 0.2935, 0.25, 0.9024], ["Pb", "2e", 0.5079, 0.25, 0.3603], ["Se", "2e", 0.6398, 0.25, 0.821], ["S", "2e", 0.7885, 0.25, 0.3453]], "relaxed_in": "r²SCAN+rVV10", "starting_structure": "a calculated one from the Alexandria database"}, "values": {"refractive_index_at_long_wavelengths": 2.29, "electronic_permittivity": 5.26, "refractive_index_at_589_nm": 2.74, "refractive_index_at_589_nm_by_polarisation": {"at 12° from a": 2.38, "at 25° from c": 2.9, "along b": 2.94}, "birefringence_at_long_wavelengths": 0.282, "birefringence_at_589_nm": 0.562, "abbe_number": null, "onset_of_direct_absorption_at_1_per_μm_eV": 2.0, "onset_above_band_gap_eV": 0.26, "onset_of_direct_absorption_at_10_per_μm_eV": 2.66, "direct_absorption_at_589_nm_per_μm": 4.9, "efficiency_of_an_ideal_solar_cell_0.5_μm_thick_by_direct_absorption_percent": 18.9}, "ground_state": {"method": "r²SCAN+rVV10", "program": "dft", "energy_above_hull_meV_per_atom": 37, "magnetic_order": "none"}, "notes_on_the_results": {"notes": ["Every transition is moved up by 0.33 eV, which makes the least direct gap 1.98 eV, as in HSE06. The band gap in HSE06 is 1.74 eV, and without phonons nothing is absorbed between the two.", "The transition across r²SCAN+rVV10's least direct gap, at Γ, is weak: its Kane energy 2|p|²/m is 0.38 eV, as a mean over polarisations. The first transition at that point whose mean Kane energy is 1 eV or more lies 1.00 eV higher.", "Some polarisation reaches 1 per μm at 1.98 eV, and at 2.85 eV all of them do, a spread of 0.87 eV. The first polarisation lies perpendicular to the ab plane and the last along a, 88° apart.", "Up to 9 eV, the mean ε₂, smoothed by 0.1 eV, has peaks of 4.7 at 2.9 eV, 7.8 at 3.5 eV and 6.7 at 5.2 eV.", "Light of 589 nm lies above the direct gap, so the index there is the real part of a complex one, which we haven't tested and which can change fast with the wavelength. The mean index rises by 0.3344 from 656 to 486 nm, for an Abbe number of 5.2, which doesn't count, since the crystal absorbs at or near those wavelengths.", "Sunlight (AM1.5G) offers 21.2 mA/cm² above the band gap of 1.74 eV, of which a film 500 nm thick on a mirror, with no reflection at its front, absorbs 14.3 by direct transitions. With only the radiative loss of a perfect absorber with that gap, a film's efficiency would be 18.9%.", "Spin–orbit coupling, which is left out, narrows the least direct gap by 0.17 eV, and may move the onsets by as much. The absorption at 589 nm could then be much stronger.", "The remaining notes are on the crystal's structure and ground state.", "Spin–orbit coupling narrows the gap in r²SCAN+rVV10 little, if at all. In our tests on such compounds of Pb, Bi or Po, that gap was typically 20 to 30% narrower than HSE06's, which may itself be too wide."]}, "run_times": {"this_property": ["HSE06 single point with band energies (10 atoms, 48 k-points, bands at 4 k-points): 55 s on 16 vCPUs (Intel Xeon).", "r²SCAN+rVV10 single point with independent-particle optics (10 atoms, 48 k-points, 115 bands, k·p interpolation between the k-points): 1.8 min on 4 vCPUs (Intel Xeon).", "r²SCAN+rVV10 single point with independent-particle optics (10 atoms, 48 k-points, 1 k-point for the optics, 21 empty bands): 55 s on 4 vCPUs (Intel Xeon).", "Together these used 25 vCPU-minutes."]}}